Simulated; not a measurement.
{"formula": "RbBr", "space_group": "Fm-3m", "property": "sound speeds, the Debye temperature, and rough estimates of the thermal conductivity", "method": {"name": "Christoffel's equation for sound, starting from the crystal as relaxed in vdW-DF-cx", "program": "VASP 6.6.1", "run_in": "vdW-DF-cx", "by_quantity": ["Debye temperature, longitudinal speed of sound, transverse speed of sound: vdW-DF-cx, from the elastic constants"], "in_general": "The elastic constants, from strained cells in the ground state's own method, give the speeds and the Debye temperature. Cahill's model gives the conductivity of a glass, and Slack's formula a rough one for the crystal, with no scattering calculated and the anharmonicity guessed from Poisson's ratio. In our test on 51 measured crystals, with r²SCAN's elastic constants, Slack's was typically off by a factor of 2.6, either way. The ground state's own program gives the stresses. Our own scripts fit the elastic constants to them, and apply the published formulas."}, "values": {"longitudinal_sound_speed_of_a_polycrystal_in_km/s": 2.55, "shear_sound_speed_of_a_polycrystal_in_km/s": 1.41, "Debye_mean_of_the_sound_speeds_in_km/s": 1.48, "highest_sound_speed_in_any_direction_in_km/s": 3.16, "lowest_sound_speed_in_any_direction_in_km/s": 1.02, "acoustic_impedance_of_a_polycrystal_in_MRayl": 8.6, "Debye_temperature_from_the_elastic_constants_in_K": 128, "least_lattice_thermal_conductivity_at_300_K_by_Cahill's_model_in_W/(m_K)": 0.25, "lattice_thermal_conductivity_at_300_K_by_Slack's_formula_in_W/(m_K)": 1.4}, "structure": {"cell": {"a": 6.892}, "sites": [["Rb", "4a", 0, 0, 0], ["Br", "4b", 0.5, 0.5, 0.5]], "relaxed_in": "vdW-DF-cx", "starting_structure": "a measured one from the Crystallography Open Database"}, "notes_on_the_results": {"notes": ["Sound, from the elastic constants by VASP's vdW-DF-cx: in a polycrystal 2.55 km/s lengthwise and 1.41 in shear, from a bulk modulus of 12.9 GPa, a shear modulus of 6.7 GPa and a density of 3.36 g/cm³. Its acoustic impedance is 8.6 MRayl.", "The three waves' speeds in km/s are 3.16, 1.02 and 1.02 along a. Over all directions they range from 1.02 to 3.16.", "Debye temperature: 128 K, from a mean speed of 1.48 km/s, which is over the single crystal's directions and weights the slowest waves most.", "Cahill's model gives 0.25 W/(m K) at 300 K for the conductivity that its lattice would have as a glass, which is roughly the least that it could have.", "Slack's formula gives 1.4 W/(m K) at 300 K, for 2 atoms in the primitive cell and a Grüneisen parameter of 1.65, which is only guessed from Poisson's ratio, 0.28. No scattering of phonons was calculated."]}, "run_times": {"this_calculation": ["The learned potential PET-OMat, finite-difference Hessian to precondition DFT's relaxation, 2 runs (2 atoms): 1 s each on 4 vCPUs (AMD EPYC).", "VASP, vdW-DF-cx relaxation in a fixed cell for the elastic constants, 2 runs (2 atoms, 6×6×6 k-mesh, 1 step): 19 to 23 s each on 16 vCPUs (AMD EPYC).", "Together these used 11 vCPU-minutes."]}}